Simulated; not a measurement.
{"formula": "CaMnIn4S8", "space_group": "R3m", "property": "electric field gradients and quadrupole couplings", "method": {"name": "r²SCAN", "program": "dft", "known_error": "In our tests on 74 crystals, none a known magnet or with a U, 83 quadrupole couplings lay typically 10% from the measured ones, but small ones can be far off, and in four salts with nearly degenerate d orbitals Fe's Mössbauer splittings were mostly 1.6 to 3 times too large."}, "notes": ["The gradients are for atoms at rest. Vzz is the tensor's principal value of largest size. A coupling is the size of eQVzz/h, for the isotope's tabulated quadrupole moment Q (Stone, IAEA, INDC(NDS)-0833, 2021). A site's number counts its element's sites in the structure's order.", "Spin–orbit coupling is left out, which can move the gradients at and beside In. In our tests it moved some heavy elements' by next to nothing, and Bi's in Bi₂Se₃ by over half.", "The gradients are those of the magnetic state, whose order, uneven filling of the orbitals or slight distortion can give a site a gradient or an asymmetry that the structure's symmetry forbids. Where it makes a site's atoms differ, the largest is given. An NQR line leaves out the hyperfine field of that order, which would split it.", "The remaining notes are on the crystal's structure and ground state.", "r²SCAN can give a metal moments that are too large, or that the real one lacks, and can choose the wrong order."], "caution": "Some of these results are doubtful; see the notes after them.", "values": {"sites": {"Ca": {"Vzz_1e21_V_per_m2": 0.72, "asymmetry": 0.0, "isotope": "43Ca", "quadrupole_coupling_size_MHz": 0.714, "highest_NQR_line_MHz": 0.153}, "Mn": {"Vzz_1e21_V_per_m2": -0.14, "asymmetry": 0.2, "isotope": "55Mn", "quadrupole_coupling_size_MHz": 1.12, "highest_NQR_line_MHz": 0.334}, "In1": {"Vzz_1e21_V_per_m2": 2.8, "asymmetry": 0.01, "Vzz_axis": "along c (towards a neighbouring S)", "isotope": "115In", "quadrupole_coupling_size_MHz": 52.2, "highest_NQR_line_MHz": 8.7}, "In2": {"Vzz_1e21_V_per_m2": 2.59, "asymmetry": 0.43, "Vzz_axis": "at 83° to its shortest bond (to S)", "isotope": "115In", "quadrupole_coupling_size_MHz": 48.3, "highest_NQR_line_MHz": 7.92}, "S1": {"Vzz_1e21_V_per_m2": -4.98, "asymmetry": 0.0, "isotope": "33S", "quadrupole_coupling_size_MHz": 8.35, "highest_NQR_line_MHz": 4.17}, "S2": {"Vzz_1e21_V_per_m2": 7.55, "asymmetry": 0.0, "isotope": "33S", "quadrupole_coupling_size_MHz": 12.7, "highest_NQR_line_MHz": 6.34}, "S3": {"Vzz_1e21_V_per_m2": 9.13, "asymmetry": 0.53, "isotope": "33S", "quadrupole_coupling_size_MHz": 15.3, "highest_NQR_line_MHz": 8.01}, "S4": {"Vzz_1e21_V_per_m2": -5.89, "asymmetry": 0.74, "isotope": "33S", "quadrupole_coupling_size_MHz": 9.88, "highest_NQR_line_MHz": 5.37}}}, "structure": {"cell": {"a": 7.788, "c": 18.86}, "sites": [["Ca", "3a", 0, 0, 0], ["Mn", "3a", 0, 0, 0.376], ["In", "3a", 0, 0, 0.7606], ["In", "9b", 0.162, 0.838, 0.2148], ["S", "3a", 0, 0, 0.1398], ["S", "3a", 0, 0, 0.624], ["S", "9b", 0.1531, 0.8469, 0.4657], ["S", "9b", 0.1852, 0.8148, 0.9602]], "relaxed_in": "r²SCAN", "starting_structure": "a calculated one from the Alexandria database"}, "ground_state": {"method": "r²SCAN", "program": "dft", "energy_above_hull_meV_per_atom": 65, "magnetic_order": "antiferromagnetic"}, "notes_on_the_results": {"notes": ["By Löwdin's projections, In1's p orbital along the axis of Vzz holds 0.48 electrons, and the two across it 0.48 each on average; In2's p orbital along the axis of Vzz holds 0.50 electrons, and the two across it 0.52 each on average. These counts move charge from anions to cations, so they compare only between sites with like neighbours, and to about 0.03 electron. In our tests an imbalance of under 0.2 electron followed the gradient poorly.", "At Ca, Mn, S1, S2, S3 and S4, a coarser mesh of k-points may change the gradient by up to a quarter, or by 0.04 × 10²¹ V/m² where it is small.", "The remaining notes are on the crystal's structure and ground state.", "The ground state's bands, in r²SCAN, touch or overlap only slightly, and that functional can close a real gap."]}, "run_times": {"this_property": ["r²SCAN single point with electric field gradients, 2 runs (28 atoms, spin-polarised): 1.7 min (90 k-points) and 2.7 min (150 k-points) on 16 vCPUs (AMD EPYC).", "r²SCAN single point (28 atoms, 200 k-points, spin-polarised): 6.1 min on 16 vCPUs (AMD EPYC).", "Together these used 2.8 vCPU-hours."]}}